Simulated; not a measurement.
{"formula": "ScS", "space_group": "Fm-3m", "property": "dilute substitutional solute", "of": {"solute": "P"}, "method": {"name": "r²SCAN supercell, relaxed in a fixed cell and corrected for its strain", "program": "dft", "known_error": "In pure non-magnetic metals, plain r²SCAN missed 22 measured heats of solution by 0.13 eV on average and up to 0.5, 32 changes of volume by 0.6 Å³ and up to 3.8, with transition metals' the worst, and 18 bindings with a vacancy by 0.07 eV and up to 0.2, and all three heats at saturation were 0.3 to 0.7 eV too high; no compound was checked."}, "notes": ["One atom of P took the place of one of S or Sc in a supercell of 54 atoms that repeats every 11.0 Å, and the atoms were relaxed in the fixed cell. Each of two unlike sites was calculated.", "The remaining notes are on the crystal's structure and ground state.", "A real form can lie above another if it is made at high pressure or temperature. DFT can also misrank two forms, as r²SCAN puts rutile above anatase, and hcp Co above bcc."], "caution": "The crystal's structure or ground state is in some doubt; see the notes after the results.", "values": {"replaces": "S", "heat_of_solution_from_its_element_eV": -3.63, "chemical_potential_of_the_replaced_atom_for_that_heat_from_its_element_eV": -4.1, "heat_of_solution_at_saturation_eV": 0.05, "change_of_volume_Å3_per_solute_atom": 3.2, "strongest_binding_with_a_neighbouring_vacancy_that_is_not_rare_at_that_chemical_potential_eV": -0.01, "that_vacancy_is_of": "S"}, "structure": {"cell": {"a": 5.209}, "sites": [["Sc", "4a", 0, 0, 0], ["S", "4b", 0.5, 0.5, 0.5]], "relaxed_in": "r²SCAN", "starting_structure": "a calculated one from the Materials Project"}, "ground_state": {"method": "r²SCAN", "program": "dft", "energy_above_hull_meV_per_atom": 16, "magnetic_order": "none"}, "notes_on_the_results": {"notes": ["Its heat of solution on S is −3.63 eV, counted from black P (space group Cmce; measured enthalpies usually start from red P or else from white P, which lies higher), so dissolving it gives off heat. That is for the growth of the host that favours the solute most, with a chemical potential, counted from the element at 0 K, of −4.10 eV for S, in equilibrium with solid Sc₆S₅ from Alexandria. The heat would be 2.70 eV on Sc, in the growth that favours each. So those differences needn't be site preferences. The P prefers the site of S to that of Sc by 7.17 eV where the host is grown poorest in S, and the site of S to that of Sc by 5.50 eV where it is poorest in Sc. At saturation the heat on S is 0.05 eV, with chemical potentials, counted from the elements at 0 K, of −2.85 eV for P and −3.26 eV for S, in equilibrium with solid Sc₆PS₅ from Alexandria. That heat depends on how stable solid Sc₆PS₅ really is, for which only a predicted structure was used. The higher the heat at saturation, the less dissolves.", "With the P on S, relaxing moves the nearest atoms: 6 Sc by 0.06 Å inwards. The P stays on the site, and as nearest neighbours has 6 Sc at 2.54 Å. By the cell's stress and the host's bulk modulus, each atom of P would swell the crystal by 3.2 Å³, or 18% of a mean atom's volume. This state has no moments, and no run started with one on the solute.", "On Sc the P would change the volume by +18.5 Å³, ends 1.21 Å off the site, and has 1 S at 2.06 Å.", "Its binding energy with a vacancy of S at 3.68 Å is −0.01 eV, which is too little to tell from none. There the P, which is on S, moves 0.04 Å towards the empty site. With other neighbours it is −0.46 eV for Sc at 2.60 Å. Each is counted from the solute and the vacancy in cells of their own, with every cell corrected for its strain. A lone vacancy takes 0.14 eV on S and 0.76 eV on Sc, in the growth for which the heat of solution is given. A kind that takes over 0.3 eV more than the cheapest is rare, and its binding doesn't count.", "No site between the atoms was calculated. Each cell was relaxed again after the P, or a lone vacancy's neighbour, had been pushed 0.3 Å off its place, so that no symmetry could hold it. That lowered the cell's energy by 1.77 eV for the lone P on Sc, and the results above are for that form. A lower form may still have been missed. Zero-point motion and the entropy of vibrations are left out.", "The remaining notes are on the crystal's structure and ground state.", "The crystal lies 16 meV per atom above another structure of this formula, one built by analogy with a form of ScTe, in space group P6_3/mmc."]}, "run_times": {"this_property": ["Choice of a supercell: 4 s on 16 vCPUs (AMD EPYC).", "r²SCAN single point (2 atoms, 18×18×18 k-mesh): 4 s on 4 vCPUs (AMD EPYC).", "r²SCAN single point, 2 runs (2 atoms, 18×18×18 k-mesh): 7 s each on 4 vCPUs (AMD EPYC).", "r²SCAN single point, 15 runs: from 8 s (53 atoms, 16 k-points, spin-polarised) to 4.1 min (54 atoms, 6×6×6 k-mesh) on 16 vCPUs (AMD EPYC), summing to 12 min.", "r²SCAN relaxation in a fixed cell, 21 runs (16 k-points): from 10 s (54 atoms, 6 steps) to 66 s (54 atoms, 11 steps) on 16 vCPUs, summing to 10 min.", "Together these used 6.0 vCPU-hours.", "Its runs, timed or not, include those on the perfect crystal, but not any shared ones behind its elements' energies and its competing phases."]}}